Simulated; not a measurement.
{"formula": "LaC6N9", "space_group": "Cmcm", "property": "spin–orbit splittings at the band edges", "method": {"name": "r²SCAN with spin–orbit coupling", "program": "dft", "known_error": "In our tests on 11 semiconductors with no atom heavier than tellurium, r²SCAN's split-off energies were typically 5% under the measured ones (in Carrier and Wei, arXiv:cond-mat/0403409), while its gaps are usually too narrow, and its spin splittings have had only one test against measurement (Sakano et al., arXiv:1205.3005)."}, "notes": ["The bands, and so the gap, were made self-consistent with spin–orbit coupling, with no atom moved.", "The crystal has an inversion, which with time reversal keeps every level twofold, so no band's spins are split.", "Coordinates of k are in the reciprocal axes of the conventional cell.", "The remaining notes are on the crystal's structure and ground state.", "The gap in r²SCAN is typically 20 to 30% too narrow, by our tests."], "structure": {"cell": {"a": 7.965, "b": 11.714, "c": 10.372}, "sites": [["La", "4c", 0, 0.2131, 0.25], ["C", "8g", 0.1408, 0.9137, 0.25], ["C", "16h", 0.1418, 0.3556, 0.5497], ["N", "4c", 0, 0.9696, 0.25], ["N", "8f", 0, 0.3412, 0.0098], ["N", "8g", 0.2284, 0.3692, 0.25], ["N", "16h", 0.225, 0.1349, 0.0949]], "relaxed_in": "r²SCAN", "starting_structure": "a calculated one from the Materials Project"}, "values": {"r²SCAN_gap_without_the_coupling_eV": 4.11, "r²SCAN_gap_with_the_coupling_eV": 4.11, "valence_top_at": "near k = (0, 0.33, 0)", "conduction_bottom_at": "near k = (0.23, 0.02, 0)", "valence_spin_splitting_meV": 0, "valence_spin_splitting_coefficient_α_eV_Å": 0, "conduction_spin_splitting_meV": 0, "conduction_spin_splitting_coefficient_α_eV_Å": 0}, "ground_state": {"method": "r²SCAN", "program": "dft", "energy_above_hull_meV_per_atom": 279, "magnetic_order": "none"}, "notes_on_the_results": {"notes": ["Without the coupling, neither edge is a threefold level that lies clear of the other bands, so no split-off energy is given."]}, "run_times": {"this_property": ["r²SCAN+SOC single point with band energies (32 atoms, 24 k-points, with a search for the band edges over many further k-points): 32 s on 16 vCPUs (AMD EPYC)."]}}